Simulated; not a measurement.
{"material": "amorphous SiO₂/largely crystalline HfO₂ with an oxide layer of 50% Sr and 50% Ta", "family": "dipole layers between amorphous silica and largely crystalline hafnia", "design": {"dopant": "Ta", "codopant": "Sr", "share": 50}, "added_cations_1e14_per_cm2": {"Sr": 3.63, "Ta": 3.63}, "method": "Learned potentials made this structure. NEP89 quenched the two films, and PET-MAD relaxed them, and then, with every mass set to 25 u, melted the middle of the stack at 5000 K, held it at 3200 K for 4.5 ps, cooled it to 1400 K in 9 ps and then to 100 K, and relaxed it. r²SCAN at 500 eV (PAW, Γ point, dipole correction) then relaxed it for up to 12 steps, towards 0.12 eV/Å. Atoms tagged 0 stayed where the potentials put them, and those tagged 2 moved as one body. The undoped stacks' and crystalline oxides' values were calculated beforehand in the DFT code, with the same PAW files. A threshold shift is the vacuum step of a blank, which is the same stack with a layer of HfO₂, less this stack's.", "check_against_measurements": "This method missed its check: for six elements, differences between mean shifts were 0.32 V off, where 0.25 was allowed and predicting no change gives 0.44. That supports a large change's direction, and not its size. The other quantities are unchecked. Measured with Sr alone, in other stacks: the most negative of five caps of unknown dose (Kirsch et al., Applied Physics Letters, 2008), whose shifts were 0.25 to 0.6 V in size (Sivasubramani et al., VLSI Symposium 2007).", "limits": "There is no silicon channel, gate metal or fixed charge, and the layer was put at the interface by hand. The potentials have no explicit long-range electrostatics. PET-MAD's energies favour large dipoles more than r²SCAN's do, so it probably exaggerates differences between layers. The slab's free faces can set its gap. The melt's height is fixed by an assumed volume for each oxide, which the added thickness mostly repeats.", "note": "This is one small glass. Its step scatters from glass to glass by 0.6 to 1.2 V, depending on the layer, so only the mean of many is a prediction. A state's shares are as the DFT code divides it among the atoms, and another division would give other shares.", "zero_of_the_shifts": "The blank only adds HfO₂ to HfO₂, which should shift nothing, yet its vacuum step lies 0.26 ± 0.05 V from that of the stack with no layer, for an unknown cause. So the zero of these shifts is unsure by about that much, and those from the blank were mostly more negative than the measured ones.", "threshold_shift_of_all_cells_V": {"mean": -0.627, "standard_error": 0.074, "cells": 128, "mean_from_the_stack_with_no_layer": -0.362}, "r2SCAN": {"vacuum_step_hafnia_less_silica_eV": -0.023, "slab_gap_eV": 3.742, "highest_filled_state_shares": {"Si": 0.0, "O": 0.96, "Hf": 0.03, "Ta": 0.01, "Sr": 0.0}, "lowest_empty_state_shares": {"Si": 0.03, "O": 0.41, "Hf": 0.08, "Ta": 0.43, "Sr": 0.05}, "threshold_shift_V": -1.517, "largest_force_left_eV_per_angstrom": 0.103, "dopants": {"Sr": {"effective_coordination_number": 5.15, "oxygen_bond_angstrom": 2.553, "share_of_its_oxygens_on_Si": 0.4, "share_of_its_oxygens_on_Hf": 0.7}, "Ta": {"effective_coordination_number": 5.08, "oxygen_bond_angstrom": 1.949, "share_of_its_oxygens_on_Si": 0.19, "share_of_its_oxygens_on_Hf": 0.76}}, "Si_O_Si_bridges": 43, "oxygens_on_one_Si": 10, "O_O_bonds": 0}, "structure_from_the_learned_potentials": {"cell_angstrom": [10.5, 10.5, 30.0], "elements": "Si O Si O O O O Si Si Si O Si Si O O O O O Si O O O Si Si O O Si O O Si Si O Si O O O O O Si O O Si O O O O O Si Si O O O O Si Si O O O O O O Si Si O O O O Si O Si O O O Hf Hf O Hf Hf O Hf Hf O O O O O O O O O Hf Hf Hf O O O O O O O Hf Hf Hf Hf O O O O Hf O O O Hf O O Hf O O O O O Hf O O O O O Hf O O O O Hf O Hf Hf Hf Hf O O O O O Hf O Ta O Sr Ta O Sr O O O Ta O O O O O Sr Ta O O Sr O", "tags": "1111100100001101100111010101011000010011100001010010110000011100101110112221112112112111112221111212111212121111121222121121221211121111121112211111111111111111111111", "positions_angstrom": [[6.335, 7.062, 9.709], [0.369, 10.321, 12.521], [0.84, 3.953, 10.72], [8.728, 1.485, 15.425], [7.103, 0.513, 9.876], [4.228, 0.771, 6.209], [3.615, 0.023, 8.564], [0.009, 6.844, 10.336], [8.544, 1.323, 6.325], [1.654, 8.799, 6.83], [7.317, 7.693, 6.307], [6.32, 3.353, 6.362], [7.827, 6.369, 11.984], [7.281, 3.262, 10.343], [10.498, 6.438, 8.751], [6.522, 6.187, 11.042], [9.049, 6.905, 11.036], [3.289, 8.769, 6.66], [4.272, 9.977, 7.179], [6.772, 8.551, 10.149], [2.62, 0.348, 15.974], [3.59, 0.174, 13.302], [1.027, 1.058, 6.041], [5.925, 3.203, 9.416], [3.034, 5.487, 8.226], [4.659, 2.683, 10.385], [7.544, 6.204, 6.949], [0.716, 8.271, 10.767], [8.376, 9.32, 8.19], [3.689, 3.51, 11.471], [8.302, 3.399, 11.648], [3.107, 3.1, 7.336], [0.102, 6.146, 7.171], [7.594, 2.522, 5.777], [7.888, 10.376, 5.91], [9.861, 3.372, 11.068], [9.104, 5.886, 6.642], [1.35, 9.315, 8.371], [0.803, 8.133, 15.356], [9.598, 10.391, 10.254], [0.845, 5.601, 11.05], [2.081, 4.222, 7.871], [1.308, 1.248, 7.646], [0.946, 4.78, 6.863], [2.177, 1.953, 5.262], [2.063, 3.213, 11.496], [8.712, 1.345, 7.97], [6.21, 9.953, 10.718], [7.343, 9.203, 6.91], [6.665, 4.953, 6.369], [4.201, 3.43, 12.963], [1.139, 9.95, 5.782], [4.586, 9.832, 10.908], [4.142, 5.588, 9.382], [8.544, 0.18, 9.094], [5.803, 9.532, 7.301], [6.145, 2.661, 7.84], [0.892, 7.412, 6.521], [7.179, 6.339, 8.528], [8.121, 4.842, 12.416], [1.24, 3.736, 9.168], [0.49, 9.922, 10.993], [2.012, 0.276, 8.758], [4.918, 3.121, 5.524], [3.656, 5.104, 10.872], [10.025, 1.533, 5.68], [1.63, 0.392, 10.311], [4.698, 9.796, 12.572], [5.388, 4.669, 9.01], [3.613, 2.255, 6.035], [4.728, 7.097, 9.403], [8.033, 2.373, 12.862], [2.117, 9.585, 22.889], [9.123, 7.914, 24.019], [0.384, 5.477, 22.41], [0.305, 6.012, 20.45], [9.104, 2.522, 21.784], [2.156, 1.643, 17.519], [9.132, 4.488, 22.916], [0.825, 4.951, 18.722], [5.653, 7.709, 20.193], [7.373, 6.669, 24.147], [0.345, 4.579, 16.782], [7.365, 0.971, 21.646], [5.621, 1.522, 23.593], [7.736, 9.527, 15.761], [3.17, 8.61, 18.441], [7.235, 6.462, 15.701], [0.363, 3.523, 21.358], [5.718, 1.641, 19.945], [3.864, 0.186, 23.426], [7.365, 0.186, 23.437], [5.62, 7.922, 24.012], [7.546, 8.775, 20.453], [3.869, 3.554, 21.351], [2.099, 0.539, 19.358], [5.688, 9.644, 19.009], [3.875, 9.108, 24.729], [1.702, 3.231, 18.836], [9.123, 1.518, 23.609], [0.141, 0.15, 19.596], [7.804, 3.117, 14.947], [4.094, 0.211, 19.712], [3.883, 5.481, 22.409], [3.94, 8.895, 20.797], [2.122, 1.522, 23.591], [7.379, 6.229, 20.452], [2.112, 7.015, 22.212], [4.076, 4.046, 14.945], [3.762, 1.079, 21.582], [0.503, 0.978, 21.567], [9.091, 1.455, 19.957], [2.123, 2.618, 21.874], [5.634, 4.494, 22.906], [1.642, 8.506, 13.981], [0.362, 0.184, 23.436], [5.614, 7.014, 22.206], [3.873, 6.667, 24.15], [4.954, 5.772, 14.063], [0.369, 9.104, 24.737], [2.015, 7.557, 16.276], [7.358, 0.23, 19.664], [7.362, 9.107, 24.738], [3.908, 6.302, 20.58], [2.132, 4.492, 22.908], [0.374, 6.663, 24.156], [7.383, 3.534, 21.341], [7.388, 5.478, 22.409], [2.52, 3.112, 16.032], [4.103, 1.412, 17.978], [9.42, 6.313, 18.305], [5.622, 9.587, 22.877], [1.742, 0.11, 14.245], [0.424, 8.668, 20.148], [9.033, 5.738, 16.401], [9.078, 7.415, 20.09], [5.628, 2.582, 21.826], [2.119, 7.917, 24.018], [5.241, 6.895, 18.408], [2.266, 6.243, 18.582], [7.397, 0.977, 17.689], [9.126, 7.011, 22.211], [9.117, 9.581, 22.892], [2.39, 7.69, 20.17], [0.16, 0.902, 17.625], [5.983, 7.194, 14.564], [0.078, 9.648, 15.532], [5.877, 3.436, 18.022], [8.863, 0.066, 16.804], [2.058, 4.828, 14.131], [2.808, 6.761, 12.792], [5.75, 3.004, 15.387], [6.355, 10.248, 12.372], [4.798, 8.314, 13.192], [3.672, 7.091, 17.282], [9.012, 9.62, 18.554], [9.525, 4.272, 14.678], [7.462, 7.387, 13.178], [4.859, 8.019, 15.897], [0.851, 2.002, 14.326], [8.607, 10.377, 13.491], [0.878, 3.736, 15.035], [4.058, 5.31, 16.547], [7.899, 4.05, 16.716], [5.253, 10.397, 16.487], [10.116, 7.048, 15.315]]}, "structure_after_r2SCAN": {"cell_angstrom": [10.5, 10.5, 30.0], "elements": "Si O Si O O O O Si Si Si O Si Si O O O O O Si O O O Si Si O O Si O O Si Si O Si O O O O O Si O O Si O O O O O Si Si O O O O Si Si O O O O O O Si Si O O O O Si O Si O O O Hf Hf O Hf Hf O Hf Hf O O O O O O O O O Hf Hf Hf O O O O O O O Hf Hf Hf Hf O O O O Hf O O O Hf O O Hf O O O O O Hf O O O O O Hf O O O O Hf O Hf Hf Hf Hf O O O O O Hf O Ta O Sr Ta O Sr O O O Ta O O O O O Sr Ta O O Sr O", "tags": "1111100100001101100111010101011000010011100001010010110000011100101110112221112112112111112221111212111212121111121222121121221211121111121112211111111111111111111111", "positions_angstrom": [[6.362, 7.034, 9.737], [0.412, 10.15, 12.505], [0.884, 3.902, 10.705], [8.908, 1.099, 15.269], [7.094, 0.5, 9.841], [4.228, 0.771, 6.209], [3.615, 0.023, 8.564], [0.072, 6.803, 10.332], [8.544, 1.323, 6.325], [1.654, 8.799, 6.83], [7.317, 7.693, 6.307], [6.32, 3.353, 6.362], [7.928, 6.294, 11.951], [7.311, 3.248, 10.308], [10.498, 6.438, 8.751], [6.575, 6.163, 11.068], [9.103, 6.869, 10.99], [3.289, 8.769, 6.66], [4.272, 9.977, 7.179], [6.855, 8.514, 10.131], [2.796, 0.03, 15.867], [3.684, 0.015, 13.23], [1.027, 1.058, 6.041], [5.947, 3.185, 9.403], [3.034, 5.487, 8.226], [4.667, 2.61, 10.288], [7.544, 6.204, 6.949], [0.761, 8.239, 10.691], [8.376, 9.32, 8.19], [3.737, 3.408, 11.419], [8.362, 3.331, 11.595], [3.107, 3.1, 7.336], [0.102, 6.146, 7.171], [7.594, 2.522, 5.777], [7.888, 10.376, 5.91], [9.908, 3.3, 10.998], [9.104, 5.886, 6.642], [1.35, 9.315, 8.371], [1.023, 7.826, 15.254], [9.602, 10.364, 10.249], [0.89, 5.544, 11.027], [2.081, 4.222, 7.871], [1.308, 1.248, 7.646], [0.946, 4.78, 6.863], [2.177, 1.953, 5.262], [2.108, 3.142, 11.466], [8.712, 1.345, 7.97], [6.262, 9.905, 10.694], [7.343, 9.203, 6.91], [6.665, 4.953, 6.369], [4.358, 3.265, 12.859], [1.139, 9.95, 5.782], [4.656, 9.692, 10.894], [4.16, 5.557, 9.375], [8.544, 0.18, 9.094], [5.803, 9.532, 7.301], [6.145, 2.661, 7.84], [0.892, 7.412, 6.521], [7.179, 6.339, 8.528], [8.227, 4.773, 12.369], [1.264, 3.693, 9.149], [0.512, 9.867, 10.956], [2.012, 0.276, 8.758], [4.918, 3.121, 5.524], [3.693, 5.013, 10.847], [10.025, 1.533, 5.68], [1.626, 0.388, 10.305], [4.819, 9.639, 12.558], [5.417, 4.657, 9.001], [3.613, 2.255, 6.035], [4.749, 7.063, 9.45], [8.11, 2.26, 12.761], [2.468, 8.954, 22.781], [9.474, 7.283, 23.912], [0.735, 4.846, 22.303], [0.639, 5.439, 20.354], [9.462, 1.917, 21.706], [2.456, 1.302, 17.434], [9.484, 3.857, 22.809], [1.163, 4.614, 18.561], [6.021, 7.17, 20.115], [7.725, 6.038, 24.039], [0.622, 4.234, 16.648], [7.699, 0.367, 21.541], [5.973, 0.891, 23.486], [7.954, 9.157, 15.671], [3.442, 8.368, 18.4], [7.509, 6.124, 15.619], [0.724, 2.893, 21.28], [6.054, 1.091, 19.832], [4.216, -0.445, 23.318], [7.717, -0.445, 23.33], [5.972, 7.291, 23.905], [7.918, 8.228, 20.309], [4.22, 2.935, 21.243], [2.396, 0.261, 19.315], [6.037, 9.143, 18.89], [4.227, 8.477, 24.622], [2.055, 2.93, 18.654], [9.475, 0.887, 23.502], [0.48, -0.353, 19.471], [8.058, 2.774, 14.842], [4.388, -0.339, 19.547], [4.235, 4.85, 22.302], [4.324, 8.335, 20.712], [2.474, 0.891, 23.484], [7.723, 5.655, 20.337], [2.464, 6.384, 22.105], [4.348, 3.788, 14.872], [4.13, 0.447, 21.476], [0.817, 0.354, 21.472], [9.434, 0.916, 19.862], [2.48, 1.983, 21.766], [5.985, 3.864, 22.799], [1.789, 8.251, 13.859], [0.714, -0.447, 23.329], [5.966, 6.383, 22.099], [4.225, 6.036, 24.042], [5.266, 5.565, 13.969], [0.72, 8.473, 24.63], [2.268, 7.33, 16.167], [7.681, -0.289, 19.547], [7.714, 8.476, 24.63], [4.228, 5.723, 20.484], [2.484, 3.861, 22.8], [0.725, 6.032, 24.048], [7.733, 2.931, 21.229], [7.74, 4.847, 22.301], [2.813, 2.797, 15.889], [4.4, 0.982, 17.867], [9.748, 5.892, 18.204], [5.974, 8.956, 22.77], [1.883, -0.14, 14.176], [0.755, 8.153, 20.038], [9.302, 5.363, 16.305], [9.421, 6.855, 20.038], [5.979, 1.959, 21.735], [2.471, 7.286, 23.91], [5.454, 6.517, 18.327], [2.571, 5.959, 18.471], [7.709, 0.608, 17.616], [9.478, 6.38, 22.104], [9.468, 8.95, 22.784], [2.752, 7.181, 20.172], [0.459, 0.527, 17.523], [6.262, 6.971, 14.579], [0.248, 9.311, 15.463], [6.309, 2.88, 18.033], [9.17, -0.316, 16.691], [2.314, 4.598, 14.05], [3.117, 6.56, 12.848], [6.002, 2.697, 15.308], [6.437, 10.184, 12.337], [5.008, 8.19, 13.22], [3.916, 6.855, 17.205], [9.328, 9.197, 18.368], [9.764, 3.957, 14.563], [7.671, 7.331, 13.162], [5.138, 7.797, 15.883], [1.066, 1.739, 14.223], [8.693, 9.9, 13.426], [1.152, 3.467, 14.917], [4.244, 5.13, 16.353], [8.194, 3.683, 16.635], [5.614, 10.146, 16.328], [10.383, 6.697, 15.22]]}, "run_times": ["melt and quench of 2 cells with the learned potential PET-MAD, 64 runs (166 atoms): 3,141 to 6,192 s each on 4 vCPUs (AMD EPYC).", "r²SCAN relaxation, 128 runs (166 atoms): 117 to 1,399 s each on 16 vCPUs (AMD EPYC, Intel Xeon).", "HSE06 single point, 4 runs (166 atoms): 472 to 750 s each on 16 vCPUs (AMD EPYC, Intel Xeon)."]}